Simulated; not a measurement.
{"formula": "YPd7Ge2", "space_group": "I4/mmm", "property": "optical response and colour of a metal", "method": {"name": "r²SCAN", "program": "dft", "known_error": "In our tests on 21 metals, its reflectance near 633 nm missed the measured one by 4 percentage points in the median, but by 19 to 28 in copper, TiN and AuAl₂, and in an earlier test by 38 in VN."}, "notes": ["The spectrum is that of independent particles, without local fields or spin–orbit coupling. The free electrons' damping isn't calculated, but taken as 0.1 eV. The transitions between bands are smeared by 0.1 eV, and their lifetimes, which would smooth peaks and dips, are left out.", "A reflectance is a flat surface's at normal incidence, and the colour is that of its mirror reflection in daylight. They and ε are means over polarisations. The film is free-standing and has that mean ε, and the sunlight is AM1.5G. The sphere is far smaller than the wavelength, and a value for a range is a mean over photon energy.", "The lowest plasmon is taken as the first energy at which ε₁ rises through zero with an ε₂ under 2, or under 5 if that zero is sharp."], "values": {"unscreened_plasma_energy_of_free_electrons_eV": 4.04, "least_unscreened_plasma_energy_over_polarisations_eV": 3.88, "polarisation_of_plasmon_and_onset": "none, as they are those of the mean ε", "lowest_plasmon_eV": null, "interband_onset_eV": null, "reflectance_percent": {"450 nm": 52, "550 nm": 56, "633 nm": 53, "650 nm": 53}, "permittivity_at_633_nm": {"ε1": 5.7, "ε2": 24}, "interband_ε2": {"0.5 eV": 54, "0.75 eV": 34, "1 eV": 18, "1.25 eV": 15, "1.5 eV": 20, "2 eV": 24, "3 eV": 14, "5 eV": 7.5}, "colour_CIELAB": {"L*": 79, "a*": -2, "b*": 2, "C*": 3}, "sunlight_absorbed_by_an_opaque_piece_percent": 45, "daylight_through_a_10_nm_film_percent": 20, "width_of_hyperbolic_range_eV": 0.0, "absorption_of_a_small_sphere_in_water_um2_per_um3": {"400 to 700 nm": 14, "700 to 1350 nm": 6.1}, "mean_interband_ε2_from_800_to_2500_nm": 25}, "structure": {"cell": {"a": 4.057, "c": 20.315}, "sites": [["Y", "2a", 0, 0, 0], ["Pd", "2b", 0, 0, 0.5], ["Pd", "4d", 0, 0.5, 0.25], ["Pd", "8g", 0, 0.5, 0.1043], ["Ge", "4e", 0, 0, 0.3253]], "relaxed_in": "r²SCAN", "starting_structure": "a calculated one from the Alexandria database"}, "ground_state": {"method": "r²SCAN", "program": "dft", "energy_above_hull_meV_per_atom": 31, "magnetic_order": "none"}, "notes_on_the_results": {"notes": ["The free electrons' plasma energy is 4.04 eV (4.1 across c and 3.9 along c). The mean ε₁ first rises through zero at 1.15 eV, but with an ε₂ of 16 that is too damped to count as a plasmon. The mean ε has no plasmon up to 24 eV.", "Up to 8 eV, the mean ε₂ of the transitions between bands has a local peak of 24 at 2.0 eV. It is already over 1 at 0.3 eV, the lowest energy that is looked at, so no onset is given.", "At 633 nm, depending on the polarisation, it reflects 52% across c and 55% along c, a contrast of 3 points.", "The absorption of a small sphere of it in water has no strong, clear peak between 0.5 and 5 eV, but rises to 66 μm² per μm³ by 5 eV. The sphere's plasmon needs ε₁ near −3.5 and a small ε₂.", "From 3.98 eV to 4.27 eV, ε₁ is negative for one polarisation and positive for another, and that is the widest of several such stretches. But to count as hyperbolic it has to be larger in size than ε₂ in both, and no such range is 0.05 eV wide. Within that stretch it comes nearest at 4.08 eV, where ε is 0.40 + 9.3i across c and −1.2 + 7.8i along c."]}, "run_times": {"this_property": ["r²SCAN single point with independent-particle optics (10 atoms, 512 k-points, 174 bands, k·p interpolation between the k-points): 2.5 min on 4 vCPUs (AMD EPYC)."]}}